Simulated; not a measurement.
{"formula": "CuFe2V3O12", "space_group": "P-1", "property": "refractive index and optical absorption", "method": {"name": "r²SCAN+U by independent particles, moved to HSE06's gap, without excitons, local fields, phonons or spin–orbit coupling", "program": "dft", "known_error": "We have no test on magnets, and in our tests on 54 other crystals with direct gaps over 1.2 eV, it missed the refractive index measured below the gap by 3% on average."}, "notes": ["The onsets share the error of HSE06's gap. In our tests on 44 magnetic insulators of 3d metals, HSE06 missed the measured gap, mostly an edge of absorption, by 0.7 eV on average, and was usually too wide.", "The remaining notes are on the crystal's structure and ground state.", "r²SCAN binds monovalent Cu in oxides too weakly against divalent Cu and the metal, by about 0.1 eV for each Cu atom in our test against measurement. So it makes Cu₂O unstable against CuO and Cu, though the real one is stable.", "In our tests on oxides, the gap in r²SCAN with a U missed measured ones by 0.5 eV on average, and was about as often too wide as too narrow.", "r²SCAN+U can choose the wrong magnetic order, or give one to a crystal that really has none."], "caution": "Some of these results are doubtful; see the notes after them.", "values": {"refractive_index_at_long_wavelengths": 2.33, "electronic_permittivity": 5.42, "refractive_index_at_589_nm": 2.8, "refractive_index_at_589_nm_by_polarisation": {"at 20° from c": 2.21, "at 44° from a": 2.74, "at 44° from b": 3.35}, "birefringence_at_long_wavelengths": 0.316, "birefringence_at_589_nm": 1.135, "abbe_number": null, "onset_of_direct_absorption_at_1_per_μm_eV": 1.9, "onset_above_band_gap_eV": 0.01, "onset_of_direct_absorption_at_10_per_μm_eV": 2.16, "direct_absorption_at_589_nm_per_μm": 5.8, "efficiency_of_an_ideal_solar_cell_0.5_μm_thick_by_direct_absorption_percent": 24.6}, "structure": {"cell": {"a": 6.628, "b": 8.056, "c": 9.735, "alpha": 106.55, "beta": 102.49, "gamma": 102.08}, "sites": [["Cu", "2i", 0.2516, 0.2365, 0.2452], ["Fe", "2i", 0.1209, 0.5678, 0.3901], ["Fe", "2i", 0.4488, 0.2913, 0.9884], ["V", "2i", 0.0905, 0.7767, 0.1109], ["V", "2i", 0.265, 0.8321, 0.7303], ["V", "2i", 0.3826, 0.4044, 0.6682], ["O", "2i", -0.0001, 0.7167, 0.7245], ["O", "2i", 0.0811, 0.6578, 0.2307], ["O", "2i", 0.1609, 0.2803, 0.0139], ["O", "2i", 0.167, 0.4779, 0.5865], ["O", "2i", 0.1629, 0.0005, 0.2135], ["O", "2i", 0.27, 0.7356, 0.0131], ["O", "2i", 0.2621, 0.8029, 0.5531], ["O", "2i", 0.3144, 0.0493, 0.8244], ["O", "2i", 0.3413, 0.1981, 0.5768], ["O", "2i", 0.3686, 0.4812, 0.3521], ["O", "2i", 0.423, 0.4393, 0.8591], ["O", "2i", 0.5, 0.231, 0.1864]], "relaxed_in": "r²SCAN+U (U = 2.5 eV on Fe and 1 eV on V)", "starting_structure": "a calculated one from the Materials Project"}, "ground_state": {"method": "r²SCAN+U", "program": "dft", "energy_above_hull_meV_per_atom": 48, "magnetic_order": "antiferromagnetic"}, "notes_on_the_results": {"notes": ["Every transition is moved up by 1.02 eV, which makes the least direct gap 1.90 eV, as in HSE06. That is also its band gap, to within 0.02 eV.", "The transition across r²SCAN+U's least direct gap is forbidden or nearly so: its Kane energy 2|p|²/m is under 0.01 eV. The first transition at that point whose mean Kane energy is 1 eV or more lies 3.01 eV higher.", "The polarisations' onsets lie close together: their spread, from where one reaches 1 per μm to where all do, is 0.05 eV.", "Up to 9 eV, the mean ε₂, smoothed by 0.1 eV, has peaks of 2.8 at 2.3 eV and 5.9 at 5.5 eV.", "Light of 589 nm lies above the direct gap, so the index there is the real part of a complex one, which we haven't tested and which can change fast with the wavelength. The mean index doesn't rise from 656 nm to 486, where it is 2.78 and 2.43, so it has no Abbe number.", "Sunlight (AM1.5G) offers 17.2 mA/cm² above the band gap of 1.89 eV, of which a film 500 nm thick on a mirror, with no reflection at its front, absorbs 16.8. With only the radiative loss of a perfect absorber with that gap, a film's efficiency would be 24.6%. That is as uncertain as the absorption near the edge.", "The shift exceeds the gap that it corrects, so the strength of the absorption near the edge is uncertain. Where that absorption is strong, the index is uncertain too, even at long wavelengths. In a magnet one shift for all transitions is crude, and those within an ion's own shell, which colour many such crystals, are missing."]}, "run_times": {"this_property": ["HSE06 single point with band energies (72 atoms, 6 k-points, bands at 3 k-points, spin-polarised): 3.2 min on 32 vCPUs (Intel Xeon).", "r²SCAN+U single point with independent-particle optics (72 atoms, 48 k-points, 628 bands, k·p interpolation between the k-points, spin-polarised): 15 min on 16 vCPUs (Intel Xeon).", "r²SCAN+U single point with independent-particle optics (72 atoms, 48 k-points, 1 k-point for the optics, 190 empty bands, spin-polarised): 16 min on 16 vCPUs (Intel Xeon).", "Together these used 10 vCPU-hours."]}}